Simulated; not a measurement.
{"formula": "In2TeO6", "space_group": "P321", "property": "point defect", "of": {"defect": "In vacancy", "site": ["In", "3f", 0.7065, 0, 0.5]}, "method": {"name": "HSE06 supercell at one k-point, with the atoms held where r²SCAN left them after a search in PBEsol, and corrected for its size", "program": "VASP 6.6.1, with our DFT code for the band gap and the permittivities, and pydefect 0.10.1 for the correction", "known_error": "This sort of defect wasn't checked systematically, but donors' levels deeper than 0.1 eV were 0.3 eV from measured ones on average, and anion vacancies' 0.5 eV; it binds localised holes less deeply than our study in r²SCAN, by up to 2 eV in the widest gaps."}, "notes": ["At a charge of −1 or above, the vacancy's holes can bond the anions around it in many ways. So further starting structures brought those anions together, or moved one towards the empty site. The most promising new structures, if any, were also relaxed in r²SCAN, and count where it finds them clearly lower. A still lower one isn't ruled out.", "Each charge's spin was chosen at a k-point that splits degenerate levels, and in PBEsol unless another came close there, so a higher one may be the true one. Only the nearest neighbours are listed, so longer bonds may be left out.", "The remaining notes are on the crystal's structure and ground state.", "The gap of an oxide of Zn, Cd, In or tetravalent Sn in r²SCAN is often half the real one."], "caution": "Some of these results are doubtful; see the notes after them.", "structure": {"cell": {"a": 8.923, "c": 4.845}, "sites": [["In", "3e", 0.3698, 0, 0], ["In", "3f", 0.7065, 0, 0.5], ["Te", "1a", 0, 0, 0], ["Te", "2d", "1/3", "2/3", 0.4913], ["O", "6g", 0.0864, 0.2059, 0.2194], ["O", "6g", 0.1285, 0.5887, 0.2677], ["O", "6g", 0.2206, 0.46, 0.7148]], "relaxed_in": "r²SCAN", "starting_structure": "a calculated one from the Materials Project"}, "values": {"host_band_gap_eV": 3.09, "stable_charges": null, "transition_levels": [{"charges": "+1/0", "above_valence_band_eV": null, "below_conduction_band_eV": null}, {"charges": "0/-2", "above_valence_band_eV": null, "below_conduction_band_eV": null}, {"charges": "-2/-3", "above_valence_band_eV": 2.19, "below_conduction_band_eV": 0.9}]}, "ground_state": {"method": "r²SCAN", "program": "our DFT code", "energy_above_hull_meV_per_atom": 0, "magnetic_order": "none"}, "notes_on_the_results": {"notes": ["Charges from +3 to −3 were calculated, in a supercell of 81 atoms whose images lie 10.2 Å apart. There, at one mean-value k-point, away from Γ, VASP relaxed 64 defect structures with PBEsol, and then, with r²SCAN, the best at each charge that the defect held. A relaxation stops, often at its first step in the second functional, once it is predicted to gain under 4 meV more in the first or 8 meV in the second, and that gain is counted. One that runs out of steps may have up to 50 meV left. The size correction (after Kumagai and Oba) uses a static permittivity of 11.3 to 11.7 by axis. Of two sites it is on the one that is lowest at a charge of −3, by 0.12 eV in PBEsol. Its other charges were started only there, and on another site its levels may differ.", "VASP then ran HSE06 on five of the defect's structures and on the perfect cell, with the atoms held. Those are the states that were stable in r²SCAN or might become so, and the hybrid hasn't tested any other charge. The valence-band top is the perfect cell's highest level, moved by r²SCAN's step from its k-point to the true top, and the gap of 3.1 eV is HSE06's by our DFT code. These values leave out spin–orbit coupling, which hardly changes the ground state's gap.", "As the Fermi level rises through the gap, the defect's charge seems to go from +1 to 0, then −2, then −3. (+1/0) isn't settled, and came out 1.60 eV above the valence-band top and 1.49 eV below the conduction-band bottom. (0/−2) isn't settled: at a charge of −1, a further hole may well be held like the one before it, but this method can't show by how much. Whatever that state's energy, the charges 0 and −2 cross 1.75 eV above the valence-band top and 1.33 eV below the conduction-band bottom. The charge of 0 may not be stable at all, since the state at a charge of −1 may lie lower. (−2/−3) lies 2.19 eV above the valence-band top and 0.90 eV below the conduction-band bottom.", "Counting from the valence-band top, the study from r²SCAN's energies, in the same gap, has (+1/−2) unsettled at 1.59 eV; (−2/−3) at 2.42 eV. That study's energy at a charge of −2 isn't plain r²SCAN's, whose self-interaction tends to spread a carrier. The trapped hole's energy is taken from its orbital, as calculated in the same structure without that carrier. Not all of that study's levels are settled.", "At a charge of −3, its 6 nearest O (at first 2.11 to 2.21 Å away) move about 0.05 Å outwards. At a charge of −2, with one unpaired electron and 77% of the atoms' spin on one O, its 6 nearest O (at first 2.11 to 2.21 Å away) move by up to 0.2 Å outwards. At a charge of 0, with one unpaired electron and 96% of the atoms' spin on two O, its 6 nearest O (at first 2.11 to 2.21 Å away) move by up to 0.2 Å outwards and 0.3 Å inwards, and two O have formed a bond of 1.33 Å. At a charge of +1, with two unpaired electrons and 55% of the atoms' spin on one O, one O atom nearby moves 2.1 Å, into the empty site, and then has 1 O at 1.29 Å.", "At a charge of +1, HSE06 leaves a force of 2.1 eV/Å, net of any in the perfect cell, on an atom, so that state might gain up to some tenths of an eV by relaxing. With self-interaction taken out, the study in r²SCAN traps a hole 2.42 eV from the valence-band top, at a charge of −2. Methods can differ by half an eV or more on such a carrier, even on one structure.", "The study in r²SCAN has these doubts, which the hybrid hasn't tested. With the Fermi level at the valence-band top, Te on In's site and a distant vacancy of Te together cost 5.6 eV less, so there this vacancy may turn into such a pair.", "HSE06 often makes so wide a gap too narrow, by a few tenths of an eV or, in the widest, by over 2 eV, so levels may lie further from one edge or both than is given, and one just inside the true gap may be missed.", "The remaining notes are on the crystal's structure and ground state.", "An estimate puts this formula's other structure higher. It rests on a stored DFT result in our DFT code's r²SCAN+rVV10, shifted by a fit to the scale of our DFT code's r²SCAN. Only the shift depends on a structure that a learned potential relaxed."]}, "run_times": {"this_property": ["Our DFT code, r²SCAN single point (27 atoms, 36 k-points): 20 s on 4 vCPUs (Intel Xeon 6975P-C).", "Our DFT code, HSE06 single point with band energies (27 atoms, 36 k-points, bands at 1 k-point): 66 s on 16 vCPUs (AMD EPYC).", "Our DFT code, r²SCAN single point with band energies (27 atoms, 72 k-points, bands at 4 k-points): 27 s on 4 vCPUs (Intel Xeon 6975P-C).", "Our DFT code, r²SCAN DFPT Γ-point phonons, permittivity and Born charges with their ground state (27 atoms, 45 k-points, further k-points of its own for the field's response): 2.2 min on 16 vCPUs (AMD EPYC).", "pydefect, finite-size charge corrections, 82 runs: 2 to 4 s each on 4 vCPUs, summing to 3.3 min.", "Its runs, timed or not, include those on the perfect crystal, and the semilocal search for the defect's structures."]}}